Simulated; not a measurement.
{"formula": "Cr4InAlC2", "space_group": "P-6m2", "property": "electric field gradients and quadrupole couplings", "method": {"name": "r²SCAN", "program": "dft", "known_error": "In our tests on 74 crystals, none a known magnet or with a U, 83 quadrupole couplings lay typically 10% from the measured ones, but small ones can be far off, and in four salts with nearly degenerate d orbitals Fe's Mössbauer splittings were mostly 1.6 to 3 times too large."}, "notes": ["The gradients are for atoms at rest. Vzz is the tensor's principal value of largest size. A coupling is the size of eQVzz/h, for the isotope's tabulated quadrupole moment Q (Stone, IAEA, INDC(NDS)-0833, 2021). A site's number counts its element's sites in the structure's order.", "Spin–orbit coupling is left out, which can move the gradients at and beside In. In our tests it moved some heavy elements' by next to nothing, and Bi's in Bi₂Se₃ by over half.", "The gradients are those of the magnetic state, whose order, uneven filling of the orbitals or slight distortion can give a site a gradient or an asymmetry that the structure's symmetry forbids. Where it makes a site's atoms differ, the largest is given. An NQR line leaves out the hyperfine field of that order, which would split it.", "The remaining notes are on the crystal's structure and ground state.", "r²SCAN puts the magnetic metals Cr, Fe and Co too low in energy beside many of their compounds, so one that has been made can seem unstable, most of all where that element is among its competing phases.", "r²SCAN can give a metal moments that are too large, or that the real one lacks, and can choose the wrong order."], "caution": "Some of these results are doubtful; see the notes after them.", "values": {"sites": {"Cr1": {"Vzz_1e21_V_per_m2": 1.09, "asymmetry": 0.0, "isotope": "53Cr", "quadrupole_coupling_size_MHz": 3.95, "highest_NQR_line_MHz": 1.98}, "Cr2": {"Vzz_1e21_V_per_m2": 2.12, "asymmetry": 0.0, "isotope": "53Cr", "quadrupole_coupling_size_MHz": 7.68, "highest_NQR_line_MHz": 3.84}, "In": {"Vzz_1e21_V_per_m2": -22.2, "asymmetry": 0.0, "isotope": "115In", "quadrupole_coupling_size_MHz": 414, "highest_NQR_line_MHz": 69.1}, "Al": {"Vzz_1e21_V_per_m2": -4.38, "asymmetry": 0.0, "Vzz_axis": "along c", "isotope": "27Al", "quadrupole_coupling_size_MHz": 15.5, "highest_NQR_line_MHz": 4.66}, "C": {"Vzz_1e21_V_per_m2": 0.15, "asymmetry": 0.0}}}, "structure": {"cell": {"a": 3.004, "c": 12.96}, "sites": [["Cr", "2g", 0, 0, 0.3365], ["Cr", "2h", "1/3", "2/3", 0.1793], ["In", "1a", 0, 0, 0], ["Al", "1d", "1/3", "2/3", 0.5], ["C", "2i", "2/3", "1/3", 0.2571]], "relaxed_in": "r²SCAN", "starting_structure": "a calculated one from the Open Quantum Materials Database"}, "ground_state": {"method": "r²SCAN", "program": "dft", "energy_above_hull_meV_per_atom": 30, "magnetic_order": "ferrimagnetic"}, "notes_on_the_results": {"notes": ["By Löwdin's projections, Al's p orbital along the axis of Vzz holds 0.98 electrons, and the two across it 0.65 each on average. These counts move charge from anions to cations, so they compare only between sites with like neighbours, and to about 0.03 electron. In our tests such counts followed large changes of a gradient, but not always those of about 10%.", "At Cr1, Cr2, In and C, a coarser mesh of k-points may change the gradient by up to a quarter, or by 0.04 × 10²¹ V/m² where it is small."]}, "run_times": {"this_property": ["r²SCAN single point with electric field gradients, 2 runs (8 atoms, spin-polarised): 31 s (2,205 k-points) and 55 s (5,103 k-points) on 16 vCPUs (AMD EPYC).", "r²SCAN single point (8 atoms, 1,156 k-points, spin-polarised): 77 s on 4 vCPUs (AMD EPYC).", "Together these used 28 vCPU-minutes."]}}